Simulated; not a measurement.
{"formula": "LiNH2", "space_group": "I-4", "property": "Bader charges", "method": {"name": "r²SCAN, with Bader's analysis of the density", "program": "our DFT code", "known_error": "In our tests on over 100 crystals, our DFT code's and VASP's mean charges of an element differed by 0.01 e in the median, and by about 0.3 e at most, in perchlorates, where our DFT code's match a calculation with all the electrons."}, "notes": ["A Bader charge is not an oxidation state: in a salt it's usually smaller, and in an alloy it also counts how the atoms share the space.", "Our own script averages the atoms' charges, and gives any maximum of the density on a bond between two like atoms of a non-metal or metalloid to those atoms.", "The remaining notes are on the crystal's structure and ground state.", "The gap in r²SCAN is typically 20 to 30% too narrow, by our tests."], "caution": "The crystal's structure or ground state is in some doubt; see the notes after the results.", "structure": {"cell": {"a": 4.942, "c": 10.257}, "sites": [["Li", "2a", 0, 0, 0], ["Li", "2c", 0, 0.5, 0.25], ["Li", "4e", 0, 0, 0.2435], ["N", "8g", 0.2309, 0.255, 0.1341], ["H", "8g", 0.0836, 0.3325, 0.6248], ["H", "8g", 0.1099, 0.7292, 0.4412]], "relaxed_in": "r²SCAN", "starting_structure": "a measured one, of the deuterated compound, from the Crystallography Open Database"}, "values": {"mean_charges_e": {"Li": 0.88, "N": -1.5, "H": 0.31}, "mean_basin_volumes_Å3": {"Li": 3.2, "N": 19.6, "H": 4.2}}, "ground_state": {"method": "r²SCAN", "program": "our DFT code", "energy_above_hull_meV_per_atom": 0, "magnetic_order": "none"}, "notes_on_the_results": {"notes": ["The remaining notes are on the crystal's structure and ground state.", "Only estimates put some other structures of this formula higher, so one may still be lower. They rest partly on a stored DFT result in our DFT code's r²SCAN+rVV10, shifted by a fit to the scale of our DFT code's r²SCAN, and partly on structures that a learned potential relaxed, and DFT didn't."]}, "run_times": {"this_property": ["Our DFT code, r²SCAN single point with Bader charges (16 atoms, 288 k-points): 11 s on 4 vCPUs (AMD EPYC)."]}}